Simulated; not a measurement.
{"material": "amorphous SiO₂/largely crystalline HfO₂ with an oxide layer of 75% Rb and 25% Ta", "family": "dipole layers between amorphous silica and largely crystalline hafnia", "design": {"dopant": "Ta", "codopant": "Rb", "share": 75}, "added_cations_1e14_per_cm2": {"Rb": 5.44, "Ta": 1.81}, "method": "Learned potentials made this structure. NEP89 quenched the two films, and PET-MAD relaxed them, and then, with every mass set to 25 u, melted the middle of the stack at 5000 K, held it at 3200 K for 4.5 ps, cooled it to 1400 K in 9 ps and then to 100 K, and relaxed it. r²SCAN at 500 eV (PAW, Γ point, dipole correction) then relaxed it for up to 12 steps, towards 0.12 eV/Å. Atoms tagged 0 stayed where the potentials put them, and those tagged 2 moved as one body. The undoped stacks' and crystalline oxides' values were calculated beforehand in the DFT code, with the same PAW files. A threshold shift is the vacuum step of a blank, which is the same stack with a layer of HfO₂, less this stack's.", "check_against_measurements": "This method missed its check: for six elements, differences between mean shifts were 0.32 V off, where 0.25 was allowed and predicting no change gives 0.44. That supports a large change's direction, and not its size. The other quantities are unchecked. No measured shift was compared for Rb.", "limits": "There is no silicon channel, gate metal or fixed charge, and the layer was put at the interface by hand. The potentials have no explicit long-range electrostatics. PET-MAD's energies favour large dipoles more than r²SCAN's do, so it probably exaggerates differences between layers. The slab's free faces can set its gap. The melt's height is fixed by an assumed volume for each oxide, which the added thickness mostly repeats.", "note": "This is one small glass. Its step scatters from glass to glass by 0.6 to 1.2 V, depending on the layer, so only the mean of many is a prediction. A state's shares are as the DFT code divides it among the atoms, and another division would give other shares.", "zero_of_the_shifts": "The blank only adds HfO₂ to HfO₂, which should shift nothing, yet its vacuum step lies 0.26 ± 0.05 V from that of the stack with no layer, for an unknown cause. So the zero of these shifts is unsure by about that much, and those from the blank were mostly more negative than the measured ones.", "threshold_shift_of_all_cells_V": {"mean": -1.514, "standard_error": 0.102, "cells": 122, "mean_from_the_stack_with_no_layer": -1.242}, "r2SCAN": {"vacuum_step_hafnia_less_silica_eV": 0.409, "slab_gap_eV": 3.253, "highest_filled_state_shares": {"O": 0.93, "Si": 0.0, "Hf": 0.05, "Rb": 0.02, "Ta": 0.0}, "lowest_empty_state_shares": {"O": 0.68, "Si": 0.25, "Hf": 0.0, "Rb": 0.07, "Ta": 0.0}, "threshold_shift_V": -1.177, "largest_force_left_eV_per_angstrom": 0.113, "dopants": {"Rb": {"effective_coordination_number": 5.19, "oxygen_bond_angstrom": 2.846, "share_of_its_oxygens_on_Si": 0.41, "share_of_its_oxygens_on_Hf": 0.5}, "Ta": {"effective_coordination_number": 4.34, "oxygen_bond_angstrom": 1.912, "share_of_its_oxygens_on_Si": 0.1, "share_of_its_oxygens_on_Hf": 0.7}}, "Si_O_Si_bridges": 47, "oxygens_on_one_Si": 2, "O_O_bonds": 0}, "structure_from_the_learned_potentials": {"cell_angstrom": [10.5, 10.5, 30.0], "elements": "O Si Si O O Si Si O O Si O O O O O O Si Si O O O O O Si O O O O O Si O O Si Si Si O O O O O Si O Si O O Si O Si O O O O O O Si Si Si O Si O Si O O O O O Si Si Si O O O O O Hf O O O O O Hf O Hf O Hf O O O O Hf O O O O O Hf O Hf Hf O Hf O O Hf Hf O O O O Hf O O Hf O O Hf Hf O Hf Hf O Hf Hf O O O Hf O O O O Hf O Hf O O Hf Hf O O O O O O O O O Rb Rb O Rb Ta Ta Rb Rb O O O Rb O", "tags": "1000100101101101111100110000111110100111001011001001100111001011001001112222122121212212112222211222212112121122122112121111112121122112221111111111111111111111", "positions_angstrom": [[1.224, 3.515, 11.016], [0.858, 0.258, 6.789], [0.683, 7.931, 6.442], [0.767, 7.976, 8.072], [7.053, 2.77, 12.863], [5.648, 7.048, 6.696], [1.409, 3.101, 6.855], [3.998, 6.16, 12.725], [6.904, 7.275, 5.644], [3.255, 1.384, 11.988], [0.142, 9.162, 12.282], [8.52, 2.298, 8.317], [3.617, 9.729, 19.656], [6.774, 10.462, 12.291], [2.857, 6.079, 8.161], [2.655, 10.421, 12.496], [2.44, 6.282, 12.329], [6.479, 1.554, 11.938], [10.077, 6.721, 11.092], [1.957, 8.988, 10.384], [10.346, 3.455, 6.596], [1.143, 9.414, 5.908], [2.661, 2.554, 12.934], [9.707, 8.326, 11.2], [4.306, 6.373, 6.04], [8.108, 4.556, 7.096], [7.948, 8.412, 7.728], [8.141, 2.042, 5.844], [7.334, 1.745, 10.573], [8.022, 2.914, 9.704], [8.62, 5.095, 12.33], [2.301, 6.19, 10.714], [5.258, 6.408, 11.745], [8.178, 8.204, 6.108], [6.76, 9.097, 11.363], [1.36, 10.481, 8.312], [1.685, 6.778, 5.914], [2.815, 1.574, 10.438], [6.475, 9.391, 9.788], [2.129, 7.802, 12.8], [8.206, 0.493, 6.398], [6.148, 6.028, 7.844], [7.358, 4.387, 13.109], [6.993, 0.261, 7.492], [1.632, 5.091, 13.035], [1.77, 9.149, 11.992], [1.627, 2.932, 8.442], [8.802, 3.104, 6.921], [9.927, 9.184, 9.849], [5.395, 8.51, 7.426], [6.852, 3.969, 9.347], [9.244, 3.857, 10.276], [4.815, 6.258, 10.19], [9.749, 0.4, 6.912], [2.838, 5.842, 6.567], [2.268, 3.009, 9.897], [9.068, 5.423, 10.796], [6.206, 5.248, 12.32], [6.639, 9.308, 8.161], [1.596, 1.596, 6.222], [1.287, 3.495, 12.665], [2.412, 4.269, 6.282], [8.192, 8.427, 11.676], [4.867, 1.532, 12.006], [9.667, 7.594, 5.918], [8.064, 9.692, 5.403], [3.392, 5.661, 9.636], [0.899, 9.18, 9.163], [7.376, 5.182, 8.413], [8.214, 6.062, 9.535], [0.089, 3.006, 13.508], [3.512, 4.052, 9.771], [4.592, 6.557, 22.786], [4.262, 8.306, 24.597], [3.113, 10.057, 24.171], [7.071, 4.807, 24.55], [5.967, 4.922, 20.908], [9.515, 8.31, 24.594], [7.113, 10.06, 22.591], [9.393, 4.709, 16.85], [0.45, 1.307, 23.064], [3.594, 6.936, 19.611], [5.706, 4.806, 23.072], [8.429, 4.716, 20.392], [3.116, 3.057, 24.168], [1.818, 4.812, 24.547], [0.491, 3.015, 18.909], [7.119, 6.551, 22.589], [8.297, 3.057, 18.432], [7.406, 10.105, 20.4], [4.589, 3.057, 22.778], [4.588, 10.06, 22.786], [9.841, 6.561, 22.781], [1.817, 1.307, 24.537], [9.514, 4.812, 24.597], [1.918, 10.283, 20.493], [6.183, 4.551, 17.267], [8.369, 6.557, 24.174], [5.704, 1.309, 23.076], [9.512, 1.303, 24.592], [8.368, 3.058, 24.179], [3.162, 4.503, 20.264], [1.864, 3.061, 22.585], [1.734, 3.062, 20.493], [4.889, 4.95, 18.989], [7.12, 3.058, 22.593], [1.155, 5.815, 18.695], [9.84, 3.061, 22.789], [0.667, 1.344, 21.054], [9.749, 1.297, 18.507], [9.834, 10.057, 22.776], [7.073, 8.307, 24.543], [9.798, 4.766, 18.828], [1.864, 10.054, 22.584], [1.868, 6.557, 22.584], [7.195, 3.004, 20.404], [7.487, 6.602, 20.446], [4.258, 1.312, 24.597], [4.936, 8.336, 19.045], [3.116, 6.556, 24.172], [3.54, 5.244, 17.544], [4.643, 1.125, 19.085], [1.997, 6.245, 20.492], [8.564, 8.405, 20.713], [0.592, 4.792, 20.981], [0.88, 8.059, 17.609], [0.455, 4.811, 23.07], [6.064, 10.073, 18.782], [1.821, 8.309, 24.541], [2.088, 6.489, 15.612], [5.978, 8.328, 20.901], [8.368, 10.056, 24.173], [7.07, 1.311, 24.552], [10.034, 8.486, 19.088], [3.039, 1.574, 20.228], [4.261, 4.803, 24.592], [0.454, 8.311, 23.066], [5.702, 8.308, 23.072], [0.967, 8.25, 20.712], [5.97, 1.206, 20.967], [6.165, 6.654, 18.879], [8.429, 1.368, 20.367], [7.48, 4.671, 14.672], [5.538, 2.997, 19.192], [10.213, 1.301, 16.71], [5.744, 7.959, 11.94], [7.384, 2.121, 15.885], [9.26, 0.888, 14.291], [5.081, 6.177, 15.347], [0.708, 10.343, 18.961], [1.982, 10.227, 16.347], [2.405, 6.846, 17.325], [7.686, 3.748, 16.583], [1.861, 3.281, 16.255], [10.039, 6.265, 14.699], [8.711, 9.931, 18.629], [3.983, 1.259, 17.333], [9.043, 6.699, 18.935], [5.862, 10.483, 15.915], [3.92, 8.087, 17.224]]}, "structure_after_r2SCAN": {"cell_angstrom": [10.5, 10.5, 30.0], "elements": "O Si Si O O Si Si O O Si O O O O O O Si Si O O O O O Si O O O O O Si O O Si Si Si O O O O O Si O Si O O Si O Si O O O O O O Si Si Si O Si O Si O O O O O Si Si Si O O O O O Hf O O O O O Hf O Hf O Hf O O O O Hf O O O O O Hf O Hf Hf O Hf O O Hf Hf O O O O Hf O O Hf O O Hf Hf O Hf Hf O Hf Hf O O O Hf O O O O Hf O Hf O O Hf Hf O O O O O O O O O Rb Rb O Rb Ta Ta Rb Rb O O O Rb O", "tags": "1000100101101101111100110000111110100111001011001001100111001011001001112222122121212212112222211222212112121122122112121111112121122112221111111111111111111111", "positions_angstrom": [[1.182, 3.526, 10.994], [0.858, 0.258, 6.789], [0.683, 7.931, 6.442], [0.767, 7.976, 8.072], [7.06, 2.766, 12.765], [5.648, 7.048, 6.696], [1.409, 3.101, 6.855], [3.969, 6.121, 12.698], [6.904, 7.275, 5.644], [3.233, 1.412, 11.978], [0.138, 9.158, 12.267], [8.52, 2.298, 8.317], [3.407, 9.427, 19.61], [6.745, 10.449, 12.256], [2.857, 6.079, 8.161], [2.619, 10.459, 12.491], [2.409, 6.299, 12.328], [6.454, 1.539, 11.899], [10.063, 6.716, 11.086], [1.96, 9.007, 10.379], [10.346, 3.455, 6.596], [1.143, 9.414, 5.908], [2.652, 2.607, 12.894], [9.702, 8.317, 11.194], [4.306, 6.373, 6.04], [8.108, 4.556, 7.096], [7.948, 8.412, 7.728], [8.141, 2.042, 5.844], [7.293, 1.702, 10.512], [8.005, 2.901, 9.711], [8.592, 5.114, 12.351], [2.274, 6.23, 10.704], [5.236, 6.394, 11.737], [8.178, 8.204, 6.108], [6.743, 9.075, 11.358], [1.36, 10.481, 8.312], [1.685, 6.778, 5.914], [2.795, 1.587, 10.424], [6.465, 9.367, 9.778], [2.166, 7.835, 12.796], [8.206, 0.493, 6.398], [6.148, 6.028, 7.844], [7.318, 4.369, 13.094], [6.993, 0.261, 7.492], [1.558, 5.121, 12.989], [1.765, 9.167, 11.99], [1.627, 2.932, 8.442], [8.802, 3.104, 6.921], [9.924, 9.182, 9.84], [5.395, 8.51, 7.426], [6.852, 3.969, 9.347], [9.205, 3.84, 10.314], [4.796, 6.281, 10.173], [9.749, 0.4, 6.912], [2.838, 5.842, 6.567], [2.252, 3.024, 9.904], [9.048, 5.416, 10.821], [6.185, 5.218, 12.253], [6.639, 9.308, 8.161], [1.596, 1.596, 6.222], [1.257, 3.524, 12.649], [2.412, 4.269, 6.282], [8.184, 8.422, 11.658], [4.846, 1.532, 11.976], [9.667, 7.594, 5.918], [8.064, 9.692, 5.403], [3.37, 5.681, 9.65], [0.899, 9.18, 9.163], [7.376, 5.182, 8.413], [8.229, 6.048, 9.523], [0.069, 2.987, 13.482], [3.49, 4.072, 9.786], [4.357, 6.249, 22.705], [4.027, 7.998, 24.516], [2.879, 9.749, 24.09], [6.836, 4.499, 24.47], [5.729, 4.623, 20.82], [9.28, 8.002, 24.513], [6.879, 9.752, 22.51], [9.216, 4.414, 16.809], [0.215, 0.999, 22.984], [3.353, 6.645, 19.524], [5.472, 4.498, 22.992], [8.184, 4.398, 20.31], [2.882, 2.748, 24.088], [1.584, 4.504, 24.466], [0.271, 2.72, 18.832], [6.885, 6.243, 22.508], [8.055, 2.721, 18.341], [7.181, 9.792, 20.335], [4.355, 2.749, 22.697], [4.353, 9.752, 22.706], [9.606, 6.252, 22.7], [1.582, 0.999, 24.456], [9.28, 4.504, 24.516], [1.694, 9.977, 20.418], [5.993, 4.255, 17.201], [8.135, 6.249, 24.093], [5.47, 1.001, 22.995], [9.278, 0.995, 24.512], [8.133, 2.75, 24.098], [2.927, 4.2, 20.186], [1.629, 2.753, 22.504], [1.508, 2.751, 20.426], [4.651, 4.643, 18.927], [6.885, 2.749, 22.512], [0.927, 5.547, 18.626], [9.605, 2.753, 22.708], [0.424, 1.034, 20.954], [9.545, 0.983, 18.486], [9.599, 9.749, 22.695], [6.838, 7.999, 24.462], [9.59, 4.476, 18.797], [1.629, 9.746, 22.503], [1.634, 6.248, 22.504], [6.944, 2.694, 20.332], [7.249, 6.297, 20.371], [4.024, 1.003, 24.516], [4.712, 8.036, 18.98], [2.882, 6.248, 24.091], [3.302, 4.946, 17.484], [4.421, 0.806, 19.007], [1.775, 5.938, 20.426], [8.344, 8.093, 20.645], [0.352, 4.489, 20.884], [0.613, 7.737, 17.473], [0.22, 4.503, 22.989], [5.85, 9.757, 18.701], [1.586, 8.001, 24.46], [1.945, 6.224, 15.531], [5.754, 8.022, 20.816], [8.133, 9.748, 24.092], [6.836, 1.003, 24.471], [9.813, 8.169, 19.026], [2.784, 1.269, 20.083], [4.026, 4.495, 24.511], [0.219, 8.002, 22.985], [5.468, 8.0, 22.992], [0.744, 7.943, 20.621], [5.732, 0.893, 20.875], [5.927, 6.352, 18.799], [8.193, 1.071, 20.295], [7.37, 4.594, 14.658], [5.289, 2.692, 19.12], [9.94, 1.004, 16.664], [5.73, 7.944, 11.943], [7.163, 1.942, 15.644], [9.175, 0.852, 14.154], [4.881, 5.863, 15.356], [0.503, 10.011, 18.867], [1.755, 9.961, 16.301], [2.191, 6.573, 17.26], [7.508, 3.466, 16.537], [1.579, 3.018, 16.234], [9.861, 6.17, 14.849], [8.495, 9.624, 18.587], [3.816, 0.934, 17.232], [8.803, 6.392, 18.867], [5.774, 10.202, 15.883], [3.69, 7.819, 17.16]]}, "run_times": ["melt and quench of 2 cells with the learned potential PET-MAD, 64 runs (160 atoms): 2,483 to 6,581 s each on 4 vCPUs (AMD EPYC, Intel Xeon).", "r²SCAN relaxation, 122 runs (160 atoms): 119 to 1,539 s each on 16 vCPUs (AMD EPYC, Intel Xeon).", "HSE06 single point, 3 runs (160 atoms): 380 to 467 s each on 16 vCPUs (AMD EPYC)."]}